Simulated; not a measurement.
{"formula": "Ti6SiAs2", "space_group": "P-62m", "property": "relaxed structure and formation energy", "method": {"name": "r²SCAN", "program": "dft", "known_error": "On compounds other than oxides and halides in our tests, it missed measured formation enthalpies by 0.06 eV per atom and volumes by 1.6% on average. Its competing phases and elements may have used one too. Put on one zero, their energies agreed within 0.13 meV per atom in nine of ten, but about one magnetic run in fifty ended in another state."}, "notes": ["A learned potential took the relaxation's first steps, and DFT finished it. No distortion of lower symmetry was looked for, except any that an order of spins or orbitals brings, so the crystal may be unstable against one.", "The hull is built from a list of measured and predicted phases of these elements, in the same method. Most of those were relaxed by a learned potential and then loosely by DFT, which in a few left the potential's cell as it was.", "In our tests the cohesive energies of 22 transition metals missed by 0.4 eV per atom on average, and a compound carries its elements' errors in proportion.", "The states at the Fermi level are averaged over about 0.1 eV.", "A label such as Ti1 counts that element's sites, in the structure's order.", "The formation energy is relative to ω-Ti (lower in r²SCAN than its usual form), diamond Si and black As (not its usual form).", "Our list of phases has no other structure of this formula, so none was compared."], "structure": {"cell": {"a": 6.756, "c": 3.614}, "sites": [["Ti", "3f", 0.4035, 0, 0], ["Ti", "3g", 0.751, 0, 0.5], ["Si", "1a", 0, 0, 0], ["As", "2d", "1/3", "2/3", 0.5]], "relaxed_in": "r²SCAN", "before_relaxation": {"source": "a guess, made by putting other elements into another crystal's structure, and relaxing or resizing it with learned potentials", "space_group": "P-62m", "cell": {"a": 6.806, "c": 3.584}, "sites": [["Ti", "3f", 0.4005, 0, 0], ["Ti", "3g", 0.7507, 0, 0.5], ["Si", "1a", 0, 0, 0], ["As", "2d", "1/3", "2/3", 0.5]]}}, "values": {"formation_energy_eV_per_atom": -0.895, "energy_above_hull_meV_per_atom": 0, "cohesive_energy_eV_per_atom": 5.17, "band_gap_eV": 0.0, "states_at_fermi_level_per_eV_per_atom": 0.31, "unenhanced_sommerfeld_coefficient_mJ_per_K2_per_mol_of_atoms": 0.74, "density_g_per_cm3": 5.41, "volume_Å3_per_atom": 15.88, "magnetic_order": "none", "dimensions_of_bonding": 3, "is_polar": false, "nearest_neighbours_Å": {"Ti–Si": 2.47, "Ti–As": 2.58}, "neighbours": {"Ti1": "1 Si at 2.73 Å, 4 As at 2.74 Å and 6 Ti (2 at 2.96 and 4 at 2.99 Å)", "Ti2": "2 Si at 2.47 Å, 2 As at 2.58 Å and 8 Ti (2 at 2.91, 2 at 2.96 and 4 at 2.99 Å)", "Si": "9 Ti (6 at 2.47 and 3 at 2.73 Å) [tricapped trigonal prism]", "As": "9 Ti (3 at 2.58 and 6 at 2.74 Å)"}, "shortest_distances_of_other_pairs_Å": {"Si–Si": 3.61}, "lowest_mixture_of_other_formulas": [{"formula": "Ti2As", "space_group": "Pnma", "share_of_atoms": 0.556, "formation_energy_eV_per_atom": -0.938, "structure_is_from": "OQMD"}, {"formula": "Ti5Si3", "space_group": "P6_3/mcm", "share_of_atoms": 0.296, "formation_energy_eV_per_atom": -0.802, "structure_is_from": "the Materials Project"}, {"formula": "Ti3As", "space_group": "P4_2/n", "share_of_atoms": 0.148, "formation_energy_eV_per_atom": -0.739, "structure_is_from": "the Materials Project"}], "energy_above_that_mixture_meV_per_atom": -27}, "notes_on_the_results": {"notes": ["Through its 4 As, Ti1 shares edges with 8 Ti, and corners with 16 Ti (Ti–As–Ti 68 to 139°). Through its 2 As, Ti2 shares edges with 2 Ti, and corners with 12 Ti (Ti–As–Ti 68 to 139°). That count leaves out Si.", "The relaxed crystal is itself among the listed phases, one built by analogy with a form of Ti₆Sn₂Si.", "No lower state came from starting with parallel spins."]}, "run_times": {"relaxation_and_ground_state": ["The learned potential PET-MAD, first guess at the structure, which DFT may not use (9 atoms): 9 s on 4 vCPUs (Intel Xeon).", "r²SCAN single point, 5 runs (9 atoms): from 11 s (270 k-points, light settings) to 21 s (896 k-points) on 4 vCPUs (AMD EPYC), summing to 85 s.", "r²SCAN relaxation (9 atoms, 396 k-points, 6 steps): 30 s on 4 vCPUs (AMD EPYC).", "r²SCAN single point with band energies (9 atoms, 396 k-points, bands at 148 k-points): 33 s on 4 vCPUs (AMD EPYC).", "Together these used 10 vCPU-minutes."]}}